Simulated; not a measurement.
{"formula": "CoRhF6", "space_group": "P-1", "property": "refractive index and optical absorption", "method": {"name": "r²SCAN+U by independent particles, moved to HSE06's gap, without excitons, local fields, phonons or spin–orbit coupling", "program": "dft", "known_error": "We have no test on magnets, and in our tests on 54 other crystals with direct gaps over 1.2 eV, it missed the refractive index measured below the gap by 3% on average."}, "notes": ["Those differ slightly, which adds to the error of any difference between the runs, and can by itself fail a check.", "HSE06 can hold up moments and open a false gap in a compound that is really a metal, as many with one d electron or a mixed valence are.", "The onsets share the error of HSE06's gap. In our tests on 44 magnetic insulators of 3d metals, HSE06 missed the measured gap, mostly an edge of absorption, by 0.7 eV on average, and was usually too wide.", "The remaining notes are on the crystal's structure and ground state.", "r²SCAN+U can choose the wrong magnetic order, or give one to a crystal that really has none.", "With a U, an order of the d orbitals can distort a crystal far more than it really does."], "caution": "Some of these results are doubtful; see the notes after them.", "structure": {"cell": {"a": 4.939, "b": 4.99, "c": 5.335, "alpha": 62.79, "beta": 62.55, "gamma": 60.72}, "sites": [["Co", "1a", 0, 0, 0], ["Rh", "1h", 0.5, 0.5, 0.5], ["F", "2i", 0.1134, 0.7377, 0.7444], ["F", "2i", 0.2597, 0.5972, 0.2551], ["F", "2i", 0.3981, 0.1069, 0.7483]], "relaxed_in": "r²SCAN+U (U = 2.3 eV on Co)", "starting_structure": "a calculated one from the Open Quantum Materials Database"}, "values": {"refractive_index_at_long_wavelengths": 2.25, "electronic_permittivity": 5.17, "refractive_index_at_589_nm": 1.72, "refractive_index_at_589_nm_by_polarisation": {"at 44° from a": 1.18, "at 44° from b": 1.81, "at 42° from c": 2.17}, "birefringence_at_long_wavelengths": 0.793, "birefringence_at_589_nm": 0.991, "abbe_number": null, "onset_of_direct_absorption_at_1_per_μm_eV": 1.1, "onset_above_band_gap_eV": 0.0, "onset_of_direct_absorption_at_10_per_μm_eV": 1.16, "direct_absorption_at_589_nm_per_μm": 0.062, "efficiency_of_an_ideal_solar_cell_0.5_μm_thick_by_direct_absorption_percent": 29.8}, "ground_state": {"method": "r²SCAN+U", "program": "dft", "energy_above_hull_meV_per_atom": 0, "magnetic_order": "antiferromagnetic", "kind_of_order_is_decided_in_this_method": false}, "notes_on_the_results": {"notes": ["Every transition is moved up by 0.75 eV, which makes the least direct gap 1.10 eV, as in HSE06. That is also its band gap. The spectrum's run in the DFT code moved the transitions up by 0.94 eV, and our own script moved them from there to HSE06's direct gap, keeping their dipoles and finding the change in ε₁ by the Kramers–Kronig relation.", "The transition across r²SCAN+U's least direct gap is weak: its Kane energy 2|p|²/m is 0.04 eV, as a mean over polarisations. No transition at that point up to 3.0 eV higher has a mean Kane energy of 1 eV. But absorption is strong just above that gap, so the transition across the least direct gap doesn't describe the edge.", "The polarisations' onsets lie close together: their spread, from where one reaches 1 per μm to where all do, is 0.07 eV.", "Up to 8 eV, the mean ε₂, smoothed, has 6 peaks, of which the lowest in energy and the most prominent are 7.7 at 1.2 eV, 0.97 at 2.5 eV, 3.0 at 4.0 eV and 3.0 at 6.7 eV.", "Light of 589 nm lies above the direct gap, so the index there is the real part of a complex one, which we haven't tested and which can change fast with the wavelength. The mean index rises by 0.4860 from 656 to 486 nm, for an Abbe number of 1.5, which doesn't count, since the crystal absorbs at or near those wavelengths.", "The mean indices, the absorption, its onsets and the efficiency are from n and k averaged over the three principal polarisations, whose permittivities are the eigenvalues of the complex tensor. The electronic permittivity is the mean of those eigenvalues in the static limit, and so needn't be the mean index squared. At 589 nm the three polarisations have indices of 1.18, 1.81 and 2.17, and coefficients 4πk/λ of 0.07, 0.03 and 0.08 per μm. Where the polarisations differ much, a real film or powder can be far from their mean, depending on its grains' size and orientation.", "Sunlight (AM1.5G) offers 44.2 mA/cm² above the band gap of 1.10 eV, of which a film 500 nm thick on a mirror, with no reflection at its front, absorbs 40.2. With only the radiative loss of a perfect absorber with that gap, a film's efficiency would be 29.8%. That is as uncertain as the absorption near the edge.", "The shift exceeds the gap that it corrects, so the strength of the absorption near the edge is uncertain. Where that absorption is strong, the index is uncertain too, even at long wavelengths. In a magnet one shift for all transitions is crude, and those within an ion's own shell, which colour many such crystals, are missing.", "The remaining notes are on the crystal's structure and ground state.", "The crystal's relaxation began in space group R-3 with 8 atoms in the primitive cell, and didn't keep that symmetry.", "The crystal has moments on Rh, which has no U, and in our tests on such compounds so narrow a gap in r²SCAN+U was typically a seventh of HSE06's.", "The ground state leaves out spin–orbit coupling, which is strong on Rh, and can change or remove the moments, and with them the order and any gap."]}, "run_times": {"this_property": ["HSE06 single point with band energies (16 atoms, 40 k-points, bands at 6 k-points, spin-polarised): 69 s on 16 vCPUs (AMD EPYC).", "PBEsol+U single point (16 atoms, 18 k-points, spin-polarised): 69 s on 4 vCPUs (Intel Xeon).", "PBEsol+U single point (16 atoms, 18 k-points, spin-polarised): 8 s on 16 vCPUs (Intel Xeon).", "PBEsol+U search for the lowest filling of the orbitals (16 atoms, 18 k-points, spin-polarised, light settings): 2.7 min on 4 vCPUs (Intel Xeon).", "HSE06 single point with band energies, 2 runs (16 atoms, 40 k-points, spin-polarised): 12 min (bands at 7 k-points) and 12 min (bands at 6 k-points) on 16 vCPUs (Intel Xeon).", "r²SCAN+U single point with independent-particle optics, 2 runs (16 atoms, 200 k-points, spin-polarised): 43 s (1 k-point for the optics, 39 empty bands) and 22 min (65 empty bands) on 16 vCPUs (AMD EPYC).", "Together these used 13 vCPU-hours.", "Of these, the runs added for a hybrid functional (methods run: HSE06, PBEsol+U) used 7.1 vCPU-hours.", "Of these, the runs added for an absorption spectrum (methods run: r²SCAN+U) used 5.9 vCPU-hours.", "A calculation may also rest on runs that weren't added for it."]}}